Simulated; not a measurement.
{"formula": "NiSeO2", "space_group": "P1", "property": "effective masses", "method": {"name": "r²SCAN+U without spin–orbit coupling or phonons, as the bare bands' conductivity masses, averaged over each edge's carriers at 300 K", "program": "The DFT code and BoltzTraP2 26.3.1"}, "notes": ["A carrier's mass is the harmonic mean over directions.", "The distance to the next band is the least at one k-point, among the states within 0.1 eV of the edge.", "The moments are held in their order, which a real crystal may have lost at 300 K. Another order, even of nearly the same energy, can halve or double a heavy mass.", "These masses can depend strongly on the U, and with the same U two codes differed by a quarter in one of our tests. Real carriers in such a crystal may hop as small polarons, which are left out.", "The remaining notes are on the crystal's structure and ground state.", "In our tests on oxides of divalent Mn or Ni, the gap in r²SCAN with a U was mostly too narrow, by up to 1.8 eV.", "r²SCAN+U can choose the wrong magnetic order, or give one to a crystal that really has none."], "caution": "Some of these results are doubtful; see the notes after them.", "values": {"electron_mass_mₑ": 6.2, "electron_masses_by_direction_mₑ": {"at 7° from [101]": 3.7, "at 21° from the normal to the ac plane": 6.7, "at 28° from [10−1]": 15}, "electron_density_of_states_mass_mₑ": 7.5, "effective_density_of_conduction_states_at_300_K_per_cm3": 5.2e+20, "distance_to_the_next_conduction_band_of_its_spin_eV": 0.21, "hole_mass_mₑ": 5.7, "hole_masses_by_direction_mₑ": {"at 16° from [01−1]": 3.2, "at 10° from the normal to the bc plane": 6.5, "at 17° from [011]": 16}, "hole_density_of_states_mass_mₑ": 10, "effective_density_of_valence_states_at_300_K_per_cm3": 8.2e+20, "distance_to_the_next_valence_band_of_its_spin_eV": 0.13}, "structure": {"cell": {"a": 3.778, "b": 5.505, "c": 5.833, "alpha": 79.81, "beta": 80.79, "gamma": 85.1}, "sites": [["Ni", "1a", 0, 0, 0], ["Ni", "1a", 0.2577, 0.4126, 0.1699], ["Se", "1a", 0.4406, 0.9246, 0.2762], ["Se", "1a", 0.9565, 0.505, 0.7476], ["O", "1a", 0.1987, 0.6816, 0.8797], ["O", "1a", 0.2202, 0.2439, 0.7284], ["O", "1a", 0.2791, 0.6207, 0.4018], ["O", "1a", 0.7772, 0.3469, 0.0662]], "relaxed_in": "r²SCAN+U (U = 2.4 eV on Ni)", "starting_structure": "a calculated one from the Alexandria database"}, "ground_state": {"method": "r²SCAN+U", "program": "dft", "energy_above_hull_meV_per_atom": 327, "magnetic_order": "antiferromagnetic"}, "notes_on_the_results": {"notes": ["The magnetic cell is twice as large as the crystal's primitive cell. That folds the bands, so the next band can be the same one, brought from another wavevector."], "on_the_method": {"known_error": "We have no test on magnets or on bands as narrow as its electrons' and holes', whose masses depend strongly on the functional and the U, and whose real carriers often hop as small polarons."}}, "run_times": {"this_property": ["r²SCAN+U single point with band energies, 5 runs (16 atoms, 180 k-points, spin-polarised): from 43 s (bands at 45 k-points) to 2.4 min (bands at 320 k-points) on 16 vCPUs, summing to 8.1 min.", "BoltzTraP2, band interpolation and Boltzmann transport (16 atoms, 12 bands, 434 irreducible k-points): 13 s on 4 vCPUs (AMD EPYC).", "Together these used 2.2 vCPU-hours."]}}